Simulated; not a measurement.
{"formula": "La2NiZnGe4", "space_group": "Amm2", "property": "relaxed structure and formation energy", "method": {"name": "r²SCAN", "program": "dft", "known_error": "On alloys and other crystals with few anions or none in our tests, it missed measured formation enthalpies by 0.05 eV per atom and volumes by 1.5% on average. Its competing phases and elements may have used any of our builds. Put on one zero, their energies agreed within 0.13 meV per atom in nine of ten, but about one magnetic run in fifty ended in another state."}, "notes": ["A learned potential took the relaxation's first steps, and DFT finished it. No distortion of lower symmetry was looked for, except any that an order of spins or orbitals brings, so the crystal may be unstable against one.", "The hull is built from a list of measured and predicted phases of these elements, in the same method. Most of those were relaxed by a learned potential and then loosely by DFT, which in a few left the potential's cell as it was.", "In our tests the cohesive energies of 22 transition metals missed by 0.4 eV per atom on average, and a compound carries its elements' errors in proportion.", "The states at the Fermi level are averaged over about 0.1 eV.", "A label such as La1 counts that element's sites, in the structure's order.", "Our list of phases has no other structure of this formula, so none was compared."], "values": {"formation_energy_eV_per_atom": -0.725, "energy_above_hull_meV_per_atom": 0, "cohesive_energy_eV_per_atom": 4.41, "band_gap_eV": 0.0, "states_at_fermi_level_per_eV_per_atom": 0.29, "unenhanced_sommerfeld_coefficient_mJ_per_K2_per_mol_of_atoms": 0.68, "density_g_per_cm3": 7.09, "volume_Å3_per_atom": 20.26, "magnetic_order": "none", "dimensions_of_bonding": 3, "is_polar": true, "nearest_neighbours_Å": {"Ni–Ge": 2.38, "Zn–Ge": 2.42, "La–Ge": 3.22, "La–Zn": 3.28}, "neighbours": {"La1": "4 Zn at 3.28 Å, 10 Ge (2 at 3.28, 6 at 3.34 and 2 at 3.44 Å) and 1 Ni at 3.52 Å", "La2": "10 Ge (4 at 3.22, 4 at 3.24 and 2 at 3.28 Å) and 4 Ni at 3.38 Å", "Ni": "5 Ge (1 at 2.38, 2 at 2.39 and 2 at 2.43 Å) and 5 La (4 at 3.38 and 1 at 3.52 Å)", "Zn": "5 Ge (1 at 2.42, 2 at 2.56 and 2 at 2.59 Å) and 4 La at 3.28 Å", "Ge1 and Ge4": "2 Ni at 2.39 to 2.43 Å, 2 Zn at 2.56 to 2.59 Å, 4 Ge at 3.08 Å and 4 La at 3.22 to 3.34 Å", "Ge2": "1 Ni at 2.38 Å, 2 Ge at 2.54 Å and 6 La (4 at 3.24 and 2 at 3.44 Å)", "Ge3": "1 Zn at 2.42 Å, 2 Ge at 2.54 Å and 6 La (2 at 3.22 and 4 at 3.34 Å)"}, "shortest_distances_of_other_pairs_Å": {"Ni–Zn": 3.9}, "lowest_mixture_of_other_formulas": [{"formula": "LaNiZnGe2", "space_group": "P4/nmm", "share_of_atoms": 0.58, "formation_energy_eV_per_atom": -0.695, "structure_is_by_analogy": true}, {"formula": "La6Ge11", "space_group": "P2_1/c", "share_of_atoms": 0.304, "formation_energy_eV_per_atom": -0.808, "structure_is_from": "the Materials Project"}, {"formula": "La2ZnGe6", "space_group": "Cmce", "share_of_atoms": 0.08, "formation_energy_eV_per_atom": -0.54, "structure_is_by_analogy": true}, {"formula": "LaNiGe2", "space_group": "Cmcm", "share_of_atoms": 0.036, "formation_energy_eV_per_atom": -0.809, "structure_is_from": "the Materials Project"}], "energy_above_that_mixture_meV_per_atom": -4}, "structure": {"cell": {"a": 4.304, "b": 4.409, "c": 17.082}, "sites": [["La", "2a", 0, 0, 0], ["La", "2b", 0.5, 0, 0.2128], ["Ni", "2a", 0, 0, 0.7941], ["Zn", "2b", 0.5, 0, 0.4341], ["Ge", "2a", 0, 0, 0.3533], ["Ge", "2a", 0, 0, 0.6549], ["Ge", "2b", 0.5, 0, 0.5755], ["Ge", "2b", 0.5, 0, 0.8549]], "relaxed_in": "r²SCAN", "before_relaxation": {"source": "a guess, made by putting other elements into another crystal's structure, and relaxing or resizing it with learned potentials", "space_group": "Amm2", "cell": {"a": 4.304, "b": 4.385, "c": 17.088}, "sites": [["La", "2a", 0, 0, 0], ["La", "2b", 0.5, 0, 0.2145], ["Ni", "2a", 0, 0, 0.7944], ["Zn", "2b", 0.5, 0, 0.4347], ["Ge", "2a", 0, 0, 0.3544], ["Ge", "2a", 0, 0, 0.6552], ["Ge", "2b", 0.5, 0, 0.5765], ["Ge", "2b", 0.5, 0, 0.8556]]}}, "notes_on_the_results": {"notes": ["The formation energy is relative to double hcp La, ferromagnetic fcc Ni, hcp Zn and diamond Ge.", "The relaxed crystal is itself among the listed phases, one built by analogy with a form of La₂NiCuGe₄.", "No lower state came from starting with parallel or opposed spins.", "Its electrons could fill whole bands, but these overlap the next by at least 0.83 eV."]}, "run_times": {"relaxation_and_ground_state": ["The learned potential PET-OMat, first guess at the structure, which DFT may not use (8 atoms): 9 s on 4 vCPUs (AMD EPYC).", "r²SCAN single point, 8 runs (8 atoms): from 13 s (196 k-points, light settings) to 26 s (512 k-points) on 4 vCPUs (AMD EPYC), summing to 2.6 min.", "r²SCAN single point, 4 runs (16 atoms, spin-polarised, light settings): from 14 s (108 k-points) to 47 s (98 k-points) on 16 vCPUs, summing to 1.7 min.", "r²SCAN relaxation, 2 runs (8 atoms): 13 s (280 k-points, 5 steps) and 17 s (512 k-points, 4 steps) on 16 vCPUs (AMD EPYC).", "r²SCAN single point with band energies (8 atoms, 270 k-points, bands at 238 k-points): 20 s on 16 vCPUs (AMD EPYC).", "Together these used 52 vCPU-minutes."]}}